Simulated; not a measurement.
{"material": "amorphous Sn₆₃In₂₄Ga₁₃ oxide", "nominal_atomic_percent": {"Ga": 4.62, "In": 8.53, "O": 64.48, "Sn": 22.38}, "how_its_cells_were_made": "The learned potential PET-MAD-S 1.6 cooled 6 melts of about 101 atoms (starting temperature 3600 to 4200 K) at 79 to 92 K/ps, with its pressure corrected to DFT's, to 45% of their starting temperature, and then to 300 K in a few ps. VASP, in r²SCAN+rVV10 without spin, then relaxed each glass's atoms and volume at 0 K. Springs kept the hot anions from pairing. So fast a quench leaves more disorder than a real glass has, and the composition may really crystallise or unmix.", "cell": "Number 3 of 6. One cell's values scatter about the glass's.", "atoms_in_the_cell": {"Ga": 5, "In": 9, "O": 65, "Sn": 22}, "structure": {"method": "A learned potential's quench, last relaxed in r²SCAN+rVV10 by our DFT code.", "cubic_cell_side_angstrom": 10.931, "positions_angstrom": {"Ga": [[0.83, 8.95, 2.75], [7.18, 6.25, 4.11], [9.92, 2.02, 6.47], [5.75, 9.15, 4.44], [6.97, 9.15, 7.48]], "In": [[6.53, 5.97, 8.8], [3.78, 3.26, 4.26], [2.51, 0.26, 4.69], [3.73, 5.22, 6.87], [6.63, 7.4, 0.7], [5.0, 0.35, 6.59], [7.43, 2.41, 9.01], [4.03, 9.41, 1.28], [4.44, 4.83, 1.49]], "O": [[10.14, 0.88, 1.55], [0.44, 4.44, 9.29], [5.38, 3.38, 2.74], [3.78, 9.67, 5.72], [7.39, 1.88, 4.38], [0.7, 9.4, 0.74], [4.58, 6.81, 8.01], [10.36, 1.46, 4.72], [0.25, 6.93, 10.61], [9.53, 0.3, 7.07], [2.14, 7.35, 8.42], [3.74, 3.16, 0.44], [4.84, 6.88, 1.85], [1.07, 10.72, 6.21], [6.36, 4.09, 8.16], [4.94, 0.53, 1.55], [8.64, 3.68, 10.33], [2.87, 10.9, 0.23], [8.58, 2.92, 7.29], [9.35, 5.48, 8.05], [7.95, 6.53, 10.23], [3.14, 1.34, 6.55], [1.99, 7.39, 2.75], [8.6, 7.36, 4.58], [0.63, 8.53, 4.67], [1.6, 10.64, 2.84], [3.15, 4.7, 8.85], [5.17, 9.58, 8.03], [7.71, 9.85, 9.06], [10.54, 8.85, 8.78], [3.42, 5.15, 3.39], [8.71, 1.0, 10.18], [0.54, 2.43, 7.45], [6.87, 9.52, 3.06], [3.06, 7.04, 5.53], [9.56, 3.04, 2.75], [1.87, 4.74, 6.05], [4.54, 1.17, 4.36], [9.02, 8.78, 6.74], [10.23, 3.88, 5.63], [6.33, 1.7, 7.22], [7.57, 1.06, 1.78], [10.87, 6.45, 6.39], [2.38, 5.36, 0.48], [4.13, 9.1, 3.32], [5.25, 5.88, 10.53], [0.44, 0.45, 9.6], [7.12, 7.29, 7.36], [10.34, 4.81, 0.92], [0.58, 5.26, 3.43], [7.64, 5.1, 5.48], [10.41, 7.69, 2.37], [6.06, 1.17, 10.1], [5.73, 9.2, 0.11], [5.67, 7.23, 4.64], [8.35, 9.09, 0.86], [9.51, 10.08, 3.81], [7.62, 6.63, 2.36], [2.98, 8.11, 10.83], [6.6, 9.99, 5.83], [1.95, 2.38, 3.86], [2.85, 1.93, 9.3], [2.42, 9.91, 8.52], [4.97, 4.04, 5.74], [0.91, 2.5, 0.53]], "Sn": [[10.31, 9.82, 5.71], [1.19, 6.56, 4.88], [9.6, 10.54, 8.96], [3.44, 6.46, 9.81], [1.01, 0.42, 0.81], [3.92, 7.09, 3.61], [1.75, 0.83, 7.93], [0.72, 6.21, 1.54], [7.22, 10.61, 0.11], [8.98, 1.07, 3.3], [0.24, 4.53, 7.29], [4.22, 1.36, 10.75], [5.96, 1.49, 2.96], [3.53, 8.59, 7.39], [6.87, 3.38, 6.25], [9.69, 5.58, 10.06], [9.79, 2.77, 0.73], [8.59, 8.48, 2.8], [8.87, 6.78, 6.51], [0.22, 3.32, 3.99], [1.24, 8.64, 9.83], [2.08, 3.63, 10.2]]}}, "density": {"method": "The volume that VASP's r²SCAN+rVV10 gave after the learned potential's quench.", "known_error": "It was 4% from the measured density (root mean square) in 45 oxide glasses and dense films.", "g_per_cm3": 6.4}, "thermal_conductivity": {"method": "Calculated by the harmonic theory of Allen and Feldman, in r²SCAN+rVV10 without spin, by our plane-wave PAW DFT code. That relaxed the cell's atoms again at its volume, to 0.003 eV/Å, and found its force constants by perturbation theory, at 500 eV and Γ. They were interpolated to 4×4×4 wavevectors, with the long-ranged forces of the Born charges. A mode's diffusivity sums its couplings to the others by the heat flux, and we gave that sum's delta function a Gaussian's standard deviation of 1.1 meV, which is four spacings of the lower half of the modes. The modes have Bose–Einstein statistics, and the structure is frozen at every temperature. Anharmonicity, the long free paths of sound waves, any electrons' heat and a film's interfaces are left out.", "known_error": "It usually reads low, and it failed its check on films. For about 55 bulk oxide glasses at room temperature, it gave a median 0.8 of the measured value, and 0.65 to 1.1 for eight in ten. About a quarter of those were measured as diffusivities, which we multiplied by our own heat capacities. For 19 oxide and nitride films the median was 0.8 too, but that range was 0.5 to 1.6, and it predicted the changes between one laboratory's films no better than assuming none. In–Zn and In–Ga–Zn oxides read 0.45 to 0.75, and no oxide of Hf or Zr could be checked. Other temperatures are nearly unchecked, and the cold values can be much lower still, as Si₃N₄'s was at 100 K.", "at_300_k_w_per_m_k": 0.759, "along_x_y_and_z_at_300_k_w_per_m_k": [0.757, 0.777, 0.742], "by_temperature_w_per_m_k": {"100 K": 0.417, "150 K": 0.55, "200 K": 0.645, "250 K": 0.712, "300 K": 0.759, "400 K": 0.817, "500 K": 0.849, "600 K": 0.868}}, "dielectric_response": {"method": "Perturbation theory in r²SCAN+rVV10 by our DFT code, on a shifted 2×2×2 mesh, with the ions' part from the harmonic modes at Γ. One soft mode can dominate that part in a cell.", "known_error": "These weren't themselves checked against measurements. In 356 oxide cells both constants were a median 2% above those of a method in VASP, whose static constant erred by about 25% against measured oxides. That one was 1.6 to 1.8 times too high for five of nine films with much La or Zr, and only 0.4 to 0.6 of the four highest measured constants, those of Nb₂O₅, SrTa₂O₆, LaLuO₃ and a bismuth borate.", "electronic_dielectric_constant": 4.25, "static_dielectric_constant": 14.7, "mean_born_charges_e": {"Ga": 2.96, "In": 3.33, "O": -2.07, "Sn": 4.08}}, "run_times": ["r²SCAN+rVV10 relaxation, perturbation theory with a field and Allen–Feldman sums in our DFT code (101 atoms): 652 s on 16 vCPUs (AMD EPYC)."]}